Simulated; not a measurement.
{"formula": "BaYCuSe3", "space_group": "Cmcm", "property": "Seebeck coefficient against doping and temperature", "of": {"carriers": "holes"}, "method": {"name": "Boltzmann equation at a constant relaxation time, on HSE06's bands with spin–orbit coupling, as our own script fitted them to its levels and r²SCAN's", "program": "The DFT code and BoltzTraP2 26.3.1", "known_error": "In our only tests with gaps over 1 eV in r²SCAN, on three oxides and TiCoSb, whose gaps reach 2.2 eV, it fell short of all 14 measured coefficients, typically by a third. Our checks add no k-points between the lines that a note describes, so a value can occasionally be off by several times what they show, above all where many bands cross near an edge, as in a supercell."}, "notes": ["Each mass is that of one parabolic band with as many holes and the same conductivity or Seebeck coefficient.", "The values without an axis are for grains of all orientations side by side.", "While one sign of carrier conducts, the coefficient depends on how the relaxation time changes with energy, and not on its length. The second set of values has scattering in proportion to the density of states, which in doped crystals missed measurements by more, nearly always falling short, and sometimes had the wrong sign.", "Doping only moves the Fermi level in the static crystal's bands, which is crude at 10²¹ per cm³. Phonon drag and polarons are left out, and whether the crystal can be so doped or so heated isn't calculated.", "The remaining notes are on the crystal's structure and ground state.", "r²SCAN+rVV10 puts Cu's and Ag's filled d levels too high, so such a compound's gap is typically 0.6 to 1.1 eV too narrow, and can close."], "structure": {"cell": {"a": 4.148, "b": 13.908, "c": 10.591}, "sites": [["Ba", "4c", 0, 0.2538, 0.25], ["Y", "4a", 0, 0, 0], ["Cu", "4c", 0, 0.533, 0.25], ["Se", "4c", 0, 0.9321, 0.25], ["Se", "8f", 0, 0.3648, 0.5616]], "relaxed_in": "r²SCAN+rVV10", "starting_structure": "a calculated one from the Materials Project"}, "values": {"net_doping_per_cm3": [1e+18, 1e+19, 1e+20, 1e+21], "seebeck_coefficient_microvolt_per_K": {"300 K": [425, 240, 115, 33], "600 K": [563, 368, 196, 69], "900 K": [637, 440, 252, 101]}, "seebeck_coefficient_with_scattering_by_density_of_states_microvolt_per_K": {"300 K": [346, 158, 45, 1], "600 K": [461, 268, 108, 14], "900 K": [536, 339, 160, 31]}, "seebeck_coefficient_by_axis_microvolt_per_K": {"a": {"300 K": [409, 222, 102, 37], "600 K": [547, 353, 187, 76], "900 K": [631, 434, 251, 111]}, "b": {"300 K": [447, 261, 126, 31], "600 K": [577, 381, 201, 66], "900 K": [641, 444, 253, 97]}, "c": {"300 K": [440, 255, 124, 31], "600 K": [576, 381, 203, 62], "900 K": [641, 444, 253, 90]}}, "conductivity_over_relaxation_time_1e18_per_ohm_m_s": {"300 K": [0.047, 0.44, 3.5, 26], "600 K": [0.037, 0.36, 3.3, 25], "900 K": [0.031, 0.31, 3.0, 23]}, "conductivity_over_relaxation_time_by_axis_1e18_per_ohm_m_s": {"a": {"300 K": [0.073, 0.68, 4.5, 32], "600 K": [0.05, 0.48, 4.2, 31], "900 K": [0.04, 0.4, 3.7, 29]}, "b": {"300 K": [0.026, 0.25, 2.4, 18], "600 K": [0.023, 0.23, 2.3, 17], "900 K": [0.021, 0.21, 2.0, 15]}, "c": {"300 K": [0.042, 0.4, 3.7, 29], "600 K": [0.037, 0.37, 3.5, 27], "900 K": [0.033, 0.33, 3.2, 24]}}, "undoped_seebeck_coefficient_microvolt_per_K": {"900 K": -253}, "undoped_seebeck_coefficient_with_scattering_by_density_of_states_microvolt_per_K": {"900 K": -565}, "undoped_seebeck_coefficient_by_axis_microvolt_per_K": {"a": {"900 K": -393}, "b": {"900 K": -310}, "c": {"900 K": 79}}, "undoped_conductivity_over_relaxation_time_1e18_per_ohm_m_s": {"900 K": 0.00013}, "undoped_conductivity_over_relaxation_time_by_axis_1e18_per_ohm_m_s": {"a": {"900 K": 0.00019}, "b": {"900 K": 9.2e-05}, "c": {"900 K": 9.7e-05}}, "undoped_carriers_of_each_sign_per_cm3": {"900 K": 1500000000000000.0}, "fermi_level_below_the_valence_band_top_eV": {"300 K": [-0.06, 0.0, 0.1, 0.33], "600 K": [-0.2, -0.07, 0.07, 0.31], "900 K": [-0.36, -0.18, 0.01, 0.29]}, "conductivity_mass_in_electron_masses": {"300 K": [0.6, 0.64, 0.79, 1.1], "600 K": [0.77, 0.78, 0.85, 1.1], "900 K": [0.9, 0.9, 0.95, 1.2]}, "seebeck_mass_in_electron_masses": {"300 K": [0.59, 0.62, 0.92, 1.1], "600 K": [0.86, 0.87, 1.0, 1.2], "900 K": [1.0, 1.0, 1.1, 1.2]}, "highest_power_factor_over_relaxation_time_1e10_W_per_m_K2_s": {"300 K": 5.3, "600 K": 15, "900 K": 26}, "doping_at_that_power_factor_per_cm3": {"300 K": 2e+20, "600 K": 3e+20, "900 K": 5e+20}, "seebeck_coefficient_at_that_power_factor_microvolt_per_K": {"300 K": 86, "600 K": 128, "900 K": 145}, "with_a_coefficient_of_at_least_100_microvolt_per_K": {"highest_power_factor_over_relaxation_time_1e10_W_per_m_K2_s": {"300 K": 5.1}, "doping_at_that_power_factor_per_cm3": {"300 K": 1e+20}, "seebeck_coefficient_at_that_power_factor_microvolt_per_K": {"300 K": 101}}, "gap_of_these_bands_eV": 1.68}, "ground_state": {"method": "r²SCAN+rVV10", "program": "dft", "energy_above_hull_meV_per_atom": 0, "magnetic_order": "none"}, "notes_on_the_results": {"notes": ["The bands are r²SCAN's, corrected by a fit to HSE06's own levels at 36 k-points. Near the edges the fit misses a point that is left out of it by about 4 meV, on average.", "The bands have a gap of 1.68 eV, against a gap of 1.17 eV in r²SCAN with spin–orbit coupling.", "Within 0.3 eV of their top, the valence bands have maxima at Γ (one valley) and at Γ (one valley, 0.09 eV lower).", "The sums count the calculated bands' states within 1.2 eV of the band edges, with BoltzTraP2's limit on the Fermi function's argument (fd._FD_XMAX) set to 60. For the second set, our script finds the mean squared velocity at each energy in bins of 0.005 meV, on up to eight randomly shifted k-meshes.", "BoltzTraP2 interpolated the bands from 325 k-points that symmetry leaves distinct, and misses further points near the edges by about 1 meV. The crystal's lattice planes lie up to 10.6 Å apart, so each k-point near a band edge was put on a line of 12 across the zone, at right angles to those planes. As a check, the sums were repeated with lines of half as many, and with a Fourier series that is smoother from one line to the next, each time with other random shifts. That changes the given tables of Seebeck coefficients and conductivities by 4% or less, with a coefficient's size taken as at least 86 μV/K and at most 500.", "The undoped values hang on the gap, and the coefficient above all on the assumption that electrons and holes have the same relaxation time. At 900 K they hold only for a perfect crystal, since a real one's defects can outnumber so few carriers. At 300 and 600 K so few carriers cross the gap that they aren't given.", "The highest power factor is sought among the dopings of 10¹⁷ to 10²¹ per cm³ that give the coefficient the carriers' own sign, and leave the Fermi level within 0.5 eV of the gap. At 300 K its coefficient is under 100 μV/K in size, so the carriers' own conduction of heat would leave a poor thermoelectric."]}, "run_times": {"this_property": ["r²SCAN single point, 2 runs (12 atoms): 16 s (144 k-points) and 19 s (48 k-points) on 4 vCPUs (AMD EPYC).", "r²SCAN single point with band energies, 2 runs (12 atoms, 48 k-points): 17 s (bands at 8 k-points) and 29 s (bands at 52 k-points) on 4 vCPUs (AMD EPYC).", "r²SCAN+SOC single point with band energies, 8 runs (12 atoms, 48 k-points): from 15 s (bands at 4 k-points) to 1.9 min (bands at 85 k-points) on 16 vCPUs, summing to 7.5 min.", "Gaussian-process model of a hybrid's correction to the bands, 3 runs: 1 s each on 4 vCPUs, summing to 3 s.", "HSE06+SOC single point with band energies, 3 runs (12 atoms, 12 k-points, light settings): from 1.8 min (bands at 9 k-points) to 2.1 min (bands at 12 k-points) on 32 vCPUs (AMD EPYC), summing to 5.7 min.", "BoltzTraP2, band interpolation and Boltzmann transport, 3 runs (12 atoms, 9 bands): from 6 s (325 irreducible k-points) to 10 s (224 irreducible k-points) on 4 vCPUs (AMD EPYC), summing to 25 s.", "BoltzTraP2, band interpolation and search for valleys (12 atoms, 9 bands, 144 irreducible k-points): 3 s on 4 vCPUs (AMD EPYC).", "Together these used 5.1 vCPU-hours."]}}